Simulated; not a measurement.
{"formula": "Mg2Rh", "space_group": "I4/mmm", "property": "shifts of the vibrations at Γ with pressure", "method": {"name": "harmonic modes at Γ, from force constants by perturbation theory in r²SCAN, in cells with 2% less and more volume, with the shape and atoms relaxed", "program": "The DFT code, with our own scripts for the modes and their slopes", "known_error": "In our only test on a metal, Sb, the slope was nearly twice the measured one, while in 14 insulators without moments, half of 62 measured slopes, all under 10 cm⁻¹ per GPa, were met within 0.4."}, "notes": ["A Grüneisen parameter is −d ln ν/d ln V, and a slope is that times the frequency over the bulk modulus, both at zero pressure and 0 K.", "In our tests on 20 non-magnetic metals in r²SCAN, 1.5 times the k-points along each axis changed the highest line's Grüneisen parameter by 3% or less in 18, and by 10 and 14% in the other two.", "In our tests, two codes' Grüneisen parameters differed by up to 0.15 for lines above 170 cm⁻¹, and mostly by up to 0.4 for those from 90 to 150, and none under 90 was compared.", "The k-points can move a metal's low modes far: in our tests a denser mesh raised one by half in one metal, and made a large imaginary one real in another."], "caution": "Some of these results are doubtful; see the notes after them.", "values": {"highest_mode_slope_cm-1_per_GPa": 7.7, "highest_mode_gruneisen_parameter": 1.45, "least_gruneisen_parameter_of_modes_from_50_cm-1": 0.35, "modes": [{"frequency_cm-1": 197, "symmetry": "A2u", "allowed_in": "infrared", "gruneisen_parameter": 0.35, "slope_cm-1_per_GPa": 1.1, "kinetic_energy_and_motion": "Mg 68%, Rh 32%"}, {"frequency_cm-1": 237, "symmetry": "Eu", "allowed_in": "infrared", "gruneisen_parameter": 0.91, "slope_cm-1_per_GPa": 3.4, "kinetic_energy_and_motion": "Mg 68%, Rh 32%"}, {"frequency_cm-1": 249, "symmetry": "Eg", "allowed_in": "Raman", "gruneisen_parameter": 1.85, "slope_cm-1_per_GPa": 7.3, "kinetic_energy_and_motion": "Mg 100%"}, {"frequency_cm-1": 337, "symmetry": "A1g", "allowed_in": "Raman", "gruneisen_parameter": 1.45, "slope_cm-1_per_GPa": 7.7, "kinetic_energy_and_motion": "Mg 100%"}], "bulk_modulus_GPa": 63, "percent_change_of_axes_for_1_percent_of_volume": {"a": 0.07, "c": 0.86}}, "structure": {"cell": {"a": 3.184, "c": 9.988}, "sites": [["Mg", "4e", 0, 0, 0.3563], ["Rh", "2a", 0, 0, 0]], "relaxed_in": "r²SCAN", "starting_structure": "a calculated one from the Materials Project"}, "ground_state": {"method": "r²SCAN", "program": "dft", "energy_above_hull_meV_per_atom": 0, "magnetic_order": "none"}, "notes_on_the_results": {"notes": ["If it's really a metal, free electrons largely hide the infrared lines.", "A separate calculation of its harmonic spectrum, by frozen waves, found no imaginary mode at its own wavevectors."]}, "run_times": {"this_property": ["r²SCAN relaxation in a fixed cell, 5 runs (3 atoms, 3,969 k-points): from 5 s (1 step) to 11 s (3 steps) on 16 vCPUs (AMD EPYC), summing to 36 s.", "r²SCAN DFPT Γ-point phonons with their ground state, 3 runs (3 atoms, 3,969 k-points): 60 s to 5.1 min each on 16 vCPUs (AMD EPYC), summing to 7.5 min.", "Together these used 2.2 vCPU-hours."]}}